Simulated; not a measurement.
{"formula": "BaCo2Ge2", "space_group": "Fddd", "property": "magnetic moments under pressure", "method": {"name": "r²SCAN, from cells of slightly less and more volume with the shape and atoms relaxed, at 0 K", "program": "dft", "known_error": "In our tests of r²SCAN on three strongly magnetic metals, the net moment's fall with pressure was within 12% of the measured one in two of them, but three times too small in YFe₂, and in 29 crystals whose d ln m/d ln V was 1 or more, another meta-GGA found no magnetic order in half, and typically differed by a factor of two in the rest."}, "notes": ["The remaining notes are on the crystal's structure and ground state.", "r²SCAN puts the magnetic metals Cr, Fe and Co too low in energy beside many of their compounds, so one that has been made can seem unstable, most of all where that element is among its competing phases.", "r²SCAN can give a metal moments that are too large, or that the real one lacks, and can choose the wrong order."], "values": {"log_moment_slope_with_log_volume": 3.09, "hydrostatic_bulk_modulus_GPa": 74.6}, "structure": {"origin_choice": 2, "cell": {"a": 6.388, "b": 10.47, "c": 11.808}, "sites": [["Ba", "8a", 0.125, 0.125, 0.125], ["Co", "16g", 0.125, 0.125, 0.5038], ["Ge", "16f", 0.125, 0.4486, 0.125]], "relaxed_in": "r²SCAN", "starting_structure": "a calculated one from the Alexandria database"}, "ground_state": {"method": "r²SCAN", "program": "dft", "energy_above_hull_meV_per_atom": 93, "magnetic_order": "antiferromagnetic"}, "notes_on_the_results": {"notes": ["With 2% less and more volume (steps of 0.02 in ln V), and the shape and atoms relaxed, in the same magnetic order, the pressure changes by +1.57 and −1.41 GPa, which is a bulk modulus of 74.6 GPa. Each 1% of volume changes a by 0.51%, b by 0.28% and c by 0.21%.", "The integral of the spin density's size, which is 0.49 μB per atom, changes by −6.05% when squeezed and by +6.29% when stretched, so d ln m/d ln V is 3.09.", "The remaining notes are on the crystal's structure and ground state.", "Another structure of this formula, one from the Materials Project in space group I4/mmm, lies 40 meV per atom below the crystal."]}, "run_times": {"this_property": ["r²SCAN relaxation in a fixed cell, 6 runs (10 atoms, 8×8×8 k-mesh, spin-polarised): from 48 s (2 steps) to 82 s (3 steps) on 16 vCPUs (Intel Xeon), summing to 6.6 min."]}}